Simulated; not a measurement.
{"formula": "RuS2", "space_group": "Pnnm", "property": "band gap", "method": {"name": "HSE06, without phonons or spin–orbit coupling, but for the values that name the coupling", "program": "dft", "known_error": "In our tests on 13 compounds of Ru, Rh or Os without moments, to which it gave under 2.3 eV, HSE06's gap was always wider than the measured one, by 0.35 eV on average."}, "notes": ["HSE06's band edges were sought on its k-mesh, at points where the ground state's bands lie at or near their edges, and where its own levels pointed to a narrower gap. So a place that symmetry doesn't fix is usually taken from those bands, and is only rough.", "Coordinates of k are in the reciprocal axes of the conventional cell."], "caution": "The crystal's structure or ground state is in some doubt; see the notes after the results.", "structure": {"cell": {"a": 4.563, "b": 5.648, "c": 3.579}, "sites": [["Ru", "2a", 0, 0, 0], ["S", "4g", 0.1969, 0.3824, 0]], "relaxed_in": "r²SCAN", "starting_structure": "a calculated one from the Alexandria database"}, "values": {"band_gap_eV": 1.74, "gap_type": "indirect", "valence_top_at": "near k = (0.49, 0.02, 0.01)", "conduction_bottom_at": "Γ", "least_direct_gap_eV": 2.31, "least_direct_gap_at": "Γ", "band_gap_with_spin_orbit_eV": 1.73}, "measured": ["Measured on RuS2 (Pa-3): band gap 1.4 eV.", "Measured on RuS2 (Pa-3): band gap 1.3 eV (single crystal, optical).", "Measured on RuS2 (Pa-3): smallest direct gap 1.85 eV."], "ground_state": {"method": "r²SCAN", "program": "dft", "energy_above_hull_meV_per_atom": 31, "band_gap_eV": 0.97, "magnetic_order": "none"}, "notes_on_the_results": {"notes": ["The gap with spin–orbit coupling is HSE06's, less the 0.01 eV that the coupling takes from the gap in r²SCAN on this structure.", "The remaining notes are on the crystal's structure and ground state.", "The crystal lies 31 meV per atom above another structure of this formula, a measured one (COD 9016356) in space group Pa-3."]}, "run_times": {"this_property": ["HSE06 single point with band energies (6 atoms, 192 k-points, bands at 6 k-points): 13 s on 16 vCPUs (AMD EPYC).", "r²SCAN+SOC single point with band energies (6 atoms, 160 k-points, with a search for the band edges over many further k-points): 5 s on 16 vCPUs (AMD EPYC).", "Together these used 4.8 vCPU-minutes.", "Of these, the runs added for a study of the band edges with spin–orbit coupling (methods run: r²SCAN+SOC) used 80 vCPU-seconds.", "A calculation may also rest on runs that weren't added for it."]}}